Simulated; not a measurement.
{"material": "amorphous SiO₂/largely crystalline HfO₂ with an oxide layer of Gd, at 10.9×10¹⁴ cations/cm²", "family": "thinner and thicker dipole layers between amorphous silica and largely crystalline hafnia", "design": {"dopant": "Gd", "codopant": null, "share": 50, "cations": 12}, "added_cations_1e14_per_cm2": {"Gd": 10.88}, "method": "Learned potentials made this structure. NEP89 quenched the two films, and PET-MAD relaxed them, and then, with every mass set to 25 u, melted the middle of the stack at 5000 K, held it at 3200 K for 4.5 ps, cooled it to 1400 K in 9 ps and then to 100 K, and relaxed it. r²SCAN in VASP at 420 eV (PAW, Γ point, dipole correction) then relaxed it for up to 12 steps, towards 0.12 eV/Å. Atoms tagged 0 stayed where the potentials put them, and those tagged 2 moved as one body. A threshold shift is the vacuum step of a blank, which is the same stack with a layer of HfO₂, less this stack's. The learned potential is poor for open 4f shells, so it melted Y in place of Gd, and only the DFT relaxation tells the two apart. There Gd is trivalent, with its 4f electrons held in the core, so their levels are left out of the gap. Our DFT code has no PAW file of Eu, Gd or Yb with 4f in the core, so VASP calculated these cells. The undoped ones are our DFT code's. The blank's layer has as many cations as this one. What HSE06 adds to the blank is taken from a blank with eight. No cell was tested for whether bonds still join the silica to the hafnia.", "check_against_measurements": "At this dose the method failed its check. With La, Al and Y, mean shifts from the blank were 0.37 V off, where predicting no shift gives 0.29, though the three came out in the measured order. From the stack with no layer, which wasn't the check's zero, they were 0.20 V off. The measured values were interpolated or scaled from other doses, and the other elements and quantities are unchecked at this one. Measured with Gd alone, in other stacks: about −0.35 V from a cap of unknown dose, though +0.11 V without the gate's silicon overlayer (Caraveo-Frescas et al., Applied Physics Letters, 2012).", "limits": "There is no silicon channel, gate metal or fixed charge, and the layer was put at the interface by hand. The potentials have no explicit long-range electrostatics. PET-MAD's energies favour large dipoles more than r²SCAN's do, so it probably exaggerates differences between layers. The slab's free faces can set its gap. The melt's height is fixed by an assumed volume for each oxide, which the added thickness mostly repeats.", "note": "This is one small glass. Its step scatters from glass to glass by 0.6 to 1.2 V, depending on the layer, so only the mean of many is a prediction. A state's shares are of its weight inside VASP's PAW spheres, and another division would give other shares.", "zero_of_the_shifts": "The blank only adds HfO₂ to HfO₂, which should shift nothing, yet its vacuum step lies 0.41 ± 0.05 V from that of the stack with no layer, for an unknown cause. So the zero of these shifts is unsure by about that much, and those from the blank were mostly more negative than the measured ones.", "threshold_shift_of_all_cells_V": {"mean": -0.701, "standard_error": 0.078, "cells": 128, "mean_from_the_stack_with_no_layer": -0.291}, "r2SCAN": {"vacuum_step_hafnia_less_silica_eV": 0.24, "slab_gap_eV": 3.715, "highest_filled_state_shares": {"O": 0.94, "Si": 0.0, "Hf": 0.06, "Gd": 0.01}, "lowest_empty_state_shares": {"O": 0.4, "Si": 0.17, "Hf": 0.01, "Gd": 0.41}, "threshold_shift_V": -3.032, "largest_force_left_eV_per_angstrom": 0.302, "dopants": {"Gd": {"effective_coordination_number": 5.02, "oxygen_bond_angstrom": 2.284, "share_of_its_oxygens_on_Si": 0.5, "share_of_its_oxygens_on_Hf": 0.55}}, "Si_O_Si_bridges": 38, "oxygens_on_one_Si": 19, "O_O_bonds": 0}, "structure_from_the_learned_potentials": {"cell_angstrom": [10.5, 10.5, 31.0], "elements": "O O O O O O Si O O O O Si O Si O O O O O O Si Si O O O Si O O Si Si O O Si O O O Si Si O O O Si O Si O Si O O O O O Si Si Si O O Si Si O Si O Si O Si O O O Si O O O Si O Hf Hf O O Hf O Hf Hf O O Hf O O Hf O O O O O Hf Hf Hf O O O O O O Hf O Hf O O O Hf O Hf O Hf Hf Hf O O Hf O O O O O O Hf O O O O O O O O Hf O O O Hf Hf O O Hf Hf O O O O O O O O Gd Gd O Gd O Gd O O Gd Gd O O O Gd Gd Gd O Gd O O O O Gd Gd", "tags": "011100101001001010101011100101000010110010110100011001110010010011011101122211221122222221111111222122221222111221111121211112221121122121222111111111111111111111111111111111", "positions_angstrom": [[5.513, 0.102, 5.695], [9.39, 0.683, 9.858], [5.944, 8.432, 17.451], [6.358, 6.925, 10.381], [1.048, 9.253, 6.458], [4.401, 6.578, 8.583], [4.388, 3.363, 9.828], [0.268, 1.223, 5.654], [6.33, 0.979, 13.93], [9.171, 1.807, 7.64], [7.974, 6.078, 5.526], [9.634, 2.937, 14.216], [6.774, 4.021, 6.504], [9.333, 6.546, 8.267], [8.205, 0.554, 12.148], [2.059, 8.61, 8.772], [2.199, 10.026, 11.049], [5.366, 3.629, 8.586], [9.05, 6.481, 9.916], [2.837, 3.448, 9.145], [5.129, 7.665, 9.491], [8.251, 4.642, 6.304], [4.721, 2.043, 10.625], [7.863, 7.217, 12.45], [0.28, 3.085, 15.341], [6.03, 10.327, 8.709], [4.247, 4.987, 6.541], [6.627, 0.207, 10.151], [10.263, 1.562, 8.792], [2.432, 8.624, 10.375], [8.074, 7.434, 7.713], [4.642, 2.486, 6.286], [9.298, 1.867, 6.02], [9.106, 3.44, 5.582], [4.133, 9.518, 13.635], [2.879, 0.58, 6.194], [7.844, 0.459, 13.74], [1.249, 6.054, 11.934], [4.71, 0.629, 8.168], [7.489, 8.835, 5.599], [5.517, 2.925, 15.66], [4.408, 0.924, 6.578], [1.147, 4.815, 10.824], [5.129, 1.595, 14.908], [7.22, 0.104, 7.655], [6.859, 7.094, 17.099], [5.75, 8.758, 8.472], [9.016, 5.047, 7.693], [2.831, 7.26, 6.638], [2.283, 2.556, 11.623], [8.344, 7.128, 17.817], [1.318, 0.357, 6.574], [1.547, 7.996, 7.365], [1.723, 3.338, 10.341], [8.359, 8.884, 10.473], [2.112, 5.604, 13.215], [7.268, 7.373, 6.279], [4.265, 6.544, 6.961], [4.089, 8.346, 10.509], [5.257, 3.793, 6.973], [1.049, 0.831, 8.111], [5.836, 5.4, 11.511], [5.643, 7.14, 6.319], [7.098, 10.354, 6.043], [8.613, 4.169, 13.95], [5.345, 6.158, 12.803], [0.276, 7.023, 7.647], [8.178, 10.485, 10.651], [1.601, 0.569, 15.503], [0.261, 2.837, 9.691], [8.124, 0.929, 5.382], [7.994, 7.379, 10.882], [8.808, 1.74, 20.84], [0.422, 1.96, 25.188], [0.423, 7.215, 25.186], [5.675, 3.113, 25.609], [9.782, 10.411, 17.247], [5.559, 3.419, 20.275], [9.176, 8.365, 25.61], [9.174, 9.8, 24.082], [0.219, 0.783, 21.469], [9.881, 3.509, 18.278], [2.168, 8.362, 25.612], [7.422, 7.216, 25.191], [7.422, 0.711, 23.601], [3.922, 0.711, 23.599], [2.173, 4.549, 24.089], [5.673, 8.364, 25.618], [9.173, 5.922, 25.559], [5.581, 4.734, 21.984], [3.688, 2.551, 20.943], [0.614, 7.877, 18.921], [3.06, 9.641, 15.407], [2.129, 8.957, 19.932], [7.37, 0.305, 21.363], [0.547, 10.349, 19.751], [7.426, 3.437, 23.794], [3.923, 5.962, 23.604], [0.426, 5.954, 23.606], [3.915, 7.489, 15.461], [0.424, 3.428, 23.797], [3.922, 7.213, 25.19], [5.67, 0.673, 25.556], [2.172, 9.798, 24.081], [3.807, 10.29, 19.774], [0.423, 8.678, 23.788], [2.175, 5.92, 25.56], [5.674, 4.553, 24.085], [3.243, 9.197, 17.446], [4.097, 0.725, 21.514], [7.114, 7.002, 15.467], [5.672, 9.801, 24.087], [9.176, 4.551, 24.088], [7.436, 6.029, 21.478], [5.848, 7.139, 21.241], [0.089, 6.172, 15.644], [4.038, 7.354, 17.699], [5.633, 9.915, 22.022], [2.171, 3.11, 25.617], [9.187, 9.955, 21.947], [3.923, 3.436, 23.8], [4.732, 0.426, 16.001], [2.226, 5.055, 21.902], [4.047, 6.251, 21.337], [9.266, 4.752, 21.988], [9.172, 0.67, 25.554], [3.924, 8.684, 23.801], [0.422, 0.704, 23.602], [7.437, 4.448, 20.092], [7.253, 10.149, 19.484], [7.422, 5.963, 23.606], [2.376, 6.211, 17.307], [2.123, 6.355, 15.254], [9.173, 3.112, 25.614], [5.671, 5.922, 25.559], [2.153, 10.324, 21.841], [7.423, 1.967, 25.184], [0.37, 6.356, 21.539], [7.422, 8.684, 23.8], [2.171, 0.668, 25.553], [3.922, 1.963, 25.185], [9.362, 3.566, 20.216], [0.639, 2.609, 20.872], [1.446, 8.41, 14.981], [5.661, 5.967, 17.432], [8.938, 1.456, 14.486], [1.711, 7.37, 11.132], [7.205, 4.61, 11.366], [6.017, 1.79, 21.316], [3.844, 1.835, 13.894], [9.317, 4.261, 11.512], [4.307, 3.908, 17.116], [5.374, 2.41, 18.547], [0.016, 6.028, 17.889], [10.452, 2.908, 12.806], [3.756, 0.705, 11.971], [10.205, 6.064, 12.436], [9.05, 7.187, 21.02], [10.274, 9.85, 15.32], [5.582, 7.864, 14.024], [0.377, 5.191, 19.915], [8.206, 9.509, 14.318], [3.638, 7.511, 19.64], [2.22, 3.779, 19.984], [9.25, 9.142, 18.957], [8.864, 6.292, 14.282], [4.171, 4.908, 19.74], [0.628, 1.97, 17.261], [4.579, 4.709, 10.779], [2.411, 2.949, 17.931], [1.908, 7.655, 21.45], [2.968, 4.499, 15.375], [5.326, 0.092, 18.204], [2.122, 3.25, 13.858]]}, "structure_after_r2SCAN": {"cell_angstrom": [10.5, 10.5, 31.0], "elements": "O O O O O O Si O O O O Si O Si O O O O O O Si Si O O O Si O O Si Si O O Si O O O Si Si O O O Si O Si O Si O O O O O Si Si Si O O Si Si O Si O Si O Si O O O Si O O O Si O Hf Hf O O Hf O Hf Hf O O Hf O O Hf O O O O O Hf Hf Hf O O O O O O Hf O Hf O O O Hf O Hf O Hf Hf Hf O O Hf O O O O O O Hf O O O O O O O O Hf O O O Hf Hf O O Hf Hf O O O O O O O O Gd Gd O Gd O Gd O O Gd Gd O O O Gd Gd Gd O Gd O O O O Gd Gd", "tags": "011100101001001010101011100101000010110010110100011001110010010011011101122211221122222221111111222122221222111221111121211112221121122121222111111111111111111111111111111111", "positions_angstrom": [[5.513, 0.102, 5.695], [9.389, 0.694, 9.844], [5.998, 8.664, 17.282], [6.344, 6.968, 10.364], [1.048, 9.253, 6.458], [4.401, 6.578, 8.583], [4.387, 3.423, 9.841], [0.268, 1.223, 5.654], [6.278, 1.229, 13.706], [9.171, 1.807, 7.64], [7.974, 6.078, 5.526], [9.575, 2.913, 14.178], [6.774, 4.021, 6.504], [9.333, 6.546, 8.267], [8.234, 0.525, 12.115], [2.059, 8.61, 8.772], [2.154, 10.086, 10.998], [5.366, 3.629, 8.586], [9.02, 6.475, 9.895], [2.837, 3.448, 9.145], [5.104, 7.682, 9.495], [8.251, 4.642, 6.304], [4.782, 2.124, 10.633], [7.863, 7.348, 12.426], [0.178, 3.137, 15.323], [6.03, 10.327, 8.709], [4.247, 4.987, 6.541], [6.626, 0.208, 10.148], [10.263, 1.562, 8.792], [2.394, 8.664, 10.374], [8.074, 7.434, 7.713], [4.642, 2.486, 6.286], [9.298, 1.867, 6.02], [9.106, 3.44, 5.582], [4.187, 9.693, 13.557], [2.879, 0.58, 6.194], [7.723, 0.539, 13.667], [1.167, 6.096, 11.847], [4.71, 0.629, 8.168], [7.489, 8.835, 5.599], [5.577, 3.15, 15.478], [4.408, 0.924, 6.578], [1.125, 4.876, 10.718], [5.14, 1.812, 14.77], [7.22, 0.104, 7.655], [6.908, 7.309, 17.011], [5.75, 8.758, 8.472], [9.016, 5.047, 7.693], [2.831, 7.26, 6.638], [2.261, 2.641, 11.606], [8.4, 7.375, 17.706], [1.318, 0.357, 6.574], [1.547, 7.996, 7.365], [1.703, 3.389, 10.315], [8.373, 8.884, 10.369], [2.05, 5.722, 13.124], [7.268, 7.373, 6.279], [4.265, 6.544, 6.961], [4.045, 8.348, 10.504], [5.257, 3.793, 6.973], [1.049, 0.831, 8.111], [5.788, 5.477, 11.542], [5.643, 7.14, 6.319], [7.098, 10.354, 6.043], [8.538, 4.116, 13.863], [5.338, 6.316, 12.79], [0.276, 7.023, 7.647], [8.186, 10.47, 10.622], [1.6, 0.714, 15.314], [0.254, 2.851, 9.661], [8.124, 0.929, 5.382], [7.981, 7.4, 10.851], [8.869, 2.093, 20.662], [0.471, 2.374, 24.956], [0.471, 7.629, 24.954], [5.724, 3.527, 25.378], [9.858, 10.439, 17.082], [5.617, 3.779, 20.082], [9.225, 8.779, 25.379], [9.222, 10.214, 23.85], [0.28, 1.144, 21.258], [9.968, 3.721, 18.167], [2.216, 8.777, 25.38], [7.471, 7.63, 24.959], [7.47, 1.125, 23.37], [3.97, 1.125, 23.368], [2.221, 4.963, 23.858], [5.722, 8.778, 25.387], [9.222, 6.336, 25.328], [5.633, 5.111, 21.763], [3.757, 2.936, 20.748], [0.711, 8.154, 18.82], [3.099, 9.818, 15.303], [2.189, 9.32, 19.76], [7.422, 0.704, 21.188], [0.613, 10.746, 19.499], [7.474, 3.851, 23.563], [3.971, 6.376, 23.372], [0.474, 6.368, 23.375], [3.985, 7.689, 15.37], [0.473, 3.842, 23.565], [3.97, 7.627, 24.959], [5.718, 1.087, 25.324], [2.22, 10.212, 23.849], [3.837, 10.658, 19.589], [0.471, 9.092, 23.556], [2.224, 6.334, 25.329], [5.723, 4.967, 23.853], [3.271, 9.41, 17.314], [4.149, 1.112, 21.311], [7.168, 7.076, 15.404], [5.721, 10.215, 23.855], [9.225, 4.965, 23.856], [7.498, 6.385, 21.254], [5.92, 7.482, 20.966], [0.167, 6.335, 15.445], [4.088, 7.583, 17.583], [5.679, 10.306, 21.804], [2.219, 3.524, 25.386], [9.245, 10.313, 21.701], [3.972, 3.85, 23.568], [4.776, 0.638, 15.859], [2.274, 5.477, 21.658], [4.132, 6.581, 21.134], [9.304, 5.151, 21.785], [9.22, 1.084, 25.323], [3.972, 9.098, 23.57], [0.47, 1.118, 23.371], [7.498, 4.784, 19.908], [7.302, 10.499, 19.333], [7.47, 6.377, 23.375], [2.43, 6.44, 17.163], [2.217, 6.553, 15.103], [9.222, 3.526, 25.383], [5.719, 6.336, 25.327], [2.199, 10.716, 21.627], [7.472, 2.381, 24.952], [0.445, 6.736, 21.322], [7.47, 9.099, 23.568], [2.22, 1.082, 25.321], [3.97, 2.377, 24.954], [9.411, 3.912, 20.065], [0.69, 2.974, 20.738], [1.536, 8.57, 14.845], [5.713, 6.211, 17.387], [8.875, 1.438, 14.443], [1.58, 7.448, 11.083], [7.162, 4.706, 11.37], [6.067, 2.164, 21.117], [3.81, 2.002, 13.829], [9.248, 4.175, 11.432], [4.389, 4.19, 16.966], [5.463, 2.73, 18.386], [0.081, 6.321, 17.721], [10.4, 2.858, 12.77], [3.725, 0.791, 11.946], [10.115, 6.018, 12.32], [9.092, 7.548, 20.758], [10.268, 9.932, 15.133], [5.758, 8.11, 13.953], [0.393, 5.508, 19.745], [7.85, 9.574, 14.285], [3.659, 7.846, 19.503], [2.252, 4.117, 19.727], [9.246, 9.325, 18.941], [8.848, 6.236, 14.225], [4.232, 5.254, 19.519], [0.641, 2.022, 17.291], [4.548, 4.791, 10.768], [2.501, 3.082, 17.734], [1.89, 8.095, 21.307], [3.007, 4.695, 15.234], [5.411, 0.387, 18.07], [2.048, 3.317, 13.888]]}, "run_times": ["melt and quench of 2 cells with the learned potential PET-MAD, 64 runs (174 atoms): 2,160 to 6,438 s each on 4 vCPUs (AMD EPYC, Intel Xeon).", "r²SCAN relaxation in VASP, 128 runs (174 atoms): 1,332 to 7,507 s each on 16 vCPUs (AMD EPYC, Intel Xeon).", "HSE06 single point in VASP, 4 runs (174 atoms): 1,498 to 1,744 s each on 16 vCPUs (AMD EPYC)."]}